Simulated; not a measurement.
{"formula": "NaCrS2", "space_group": "R-3m", "property": "lattice thermal conductivity", "of": {"temperature_K": 600}, "method": {"name": "the phonons' Boltzmann equation with three-phonon, four-phonon and isotope scattering but none by spins, and wave-like tunnelling between branches, on forces from r²SCAN", "program": "The DFT code, phono3py 4.13 and FourPhonon 1.3, with our own scripts for the force constants", "known_error": "In our test of r²SCAN near 300 K on 44 crystals that are bonded in three dimensions, it lay typically 13% above single crystals' measured values and 50% above polycrystals', and one in ten was off by a factor of 2. None of those was a metal or a magnet, or held hydrogen."}, "notes": ["The conductivity is a mean over directions, for the perfect lattice as it is at 0 K, whether or not that survives to this temperature.", "The force constants were fitted to the forces in 108 randomly displaced supercells, with Born charges found by perturbation theory with PBEsol+U, on the crystal as relaxed in that, with a U of 2.8 eV on Cr.", "The forces are those of the ferromagnetic state that was calculated, at 0 K. Heat that the spins carry is left out, and so is their scattering of phonons. That scattering would lower the lattice's part, above all where the spins are disordered. In our test at 300 K, MnF₂, MnO and MnTe, and NiO and Fe₂O₃ with a U, came out at 0.7 to 1.4 times their measured conductivities, but Cr₂O₃ at 3.4 times.", "The strongest bonds set the cubic forces' share, which says little of a loosely held atom.", "The carriers' medians are weighted by the heat that each mode carries, and that of the free path needn't be the product of the other two. These medians follow whichever modes still carry the heat, so more scattering can raise them.", "The carriers' speed along a direction is only its part that way, and the figures that name no direction are of the mean.", "Branches are counted from the lowest at each wavevector.", "The phonons' mesh has 3,969 wavevectors, and a listed mode's share of the heat is that of all its equivalent wavevectors together. The modes nearest Γ also stand for the longer waves that the mesh misses, so their shares, and those of the lowest frequencies, depend on the mesh. The four-phonon rates are sampled at random, so the lifetime and share of a mode that is scattered mostly that way can be far off.", "Tunnelling between branches is in the conductivity, and is left out of the shares of the heat and of the medians.", "The heat capacity and the diffusivity too are the vibrations' alone.", "Wavevectors q are in the reciprocal axes of the conventional cell.", "The remaining notes are on the crystal's structure and ground state.", "r²SCAN can choose the wrong magnetic order, or give one to a crystal that really has none."], "caution": "The crystal's structure or ground state is in some doubt; see the notes after the results.", "values": {"conductivity_W_per_m_K": 4.2, "conductivity_by_axis_W_per_m_K": {"a": 5.5, "b": 5.5, "c": 1.8}, "isotopically_pure_conductivity_W_per_m_K": 4.3, "conductivity_in_100_nm_grains_W_per_m_K": 3.7, "conductivity_by_axis_within_one_100_nm_grain_W_per_m_K": {"a": 4.8, "b": 4.8, "c": 1.5}, "frequency_below_which_heat_is_carried_in_100_nm_grains_cm-1": {"50%": 117, "90%": 254}, "percent_of_heat_by_the_lowest_three_branches_in_100_nm_grains": 72, "lattice_thermal_diffusivity_mm2_per_s": 1.9, "isochoric_heat_capacity_MJ_per_m3_K": 2.26, "heat_carriers": {"median_free_path_nm": 8.4, "median_speed_km_per_s": 3.2, "median_lifetime_ps": 2.4, "percent_of_heat_capacity_that_carries_half_the_heat": 4.1}, "heat_carriers_along_the_best_direction": {"median_speed_km_per_s": 2.4, "median_lifetime_ps": 2.4, "percent_of_heat_capacity_that_carries_half_the_heat": 2.8}, "heat_carriers_along_the_worst_direction": {"median_speed_km_per_s": 1.8, "median_lifetime_ps": 3.4, "percent_of_heat_capacity_that_carries_half_the_heat": 0.71}, "frequency_below_which_heat_is_carried_cm-1": {"50%": 108, "90%": 235}, "percent_of_heat_by_frequency_cm-1": {"0 to 50": 15, "50 to 100": 29, "100 to 150": 29, "150 to 200": 11, "200 to 250": 8, "250 to 300": 5, "over 300": 5}, "percent_of_heat_by_branch": {"1": 27, "2": 27, "3": 22, "4": 3, "5": 6, "6": 6, "7 to 12": 9}, "modes_that_carry_the_most_heat": [{"branch": 3, "at": "q = (1/21, 0, 0)", "equivalent_wavevectors": 6, "frequency_cm-1": 34, "speed_km_per_s": 6.7, "lifetime_ps": 12, "percent_of_heat": 2.0}, {"branch": 2, "at": "q = (1/21, 0, 1/3)", "equivalent_wavevectors": 6, "frequency_cm-1": 27, "speed_km_per_s": 3.6, "lifetime_ps": 39, "percent_of_heat": 1.9}, {"branch": 1, "at": "q = (0, 1/21, 1/3)", "equivalent_wavevectors": 6, "frequency_cm-1": 28, "speed_km_per_s": 3.7, "lifetime_ps": 30, "percent_of_heat": 1.6}, {"branch": 3, "at": "q = (2/21, 1/21, 0)", "equivalent_wavevectors": 12, "frequency_cm-1": 89, "speed_km_per_s": 6.3, "lifetime_ps": 6.2, "percent_of_heat": 1.3}, {"branch": 2, "at": "q = (1/21, 0, 0)", "equivalent_wavevectors": 6, "frequency_cm-1": 21, "speed_km_per_s": 4.2, "lifetime_ps": 18, "percent_of_heat": 1.2}, {"branch": 3, "at": "q = (0, 0, 1/3)", "equivalent_wavevectors": 2, "frequency_cm-1": 32, "speed_km_per_s": 5.4, "lifetime_ps": 20, "percent_of_heat": 0.9}, {"branch": 2, "at": "q = (2/21, 0, 1/3)", "equivalent_wavevectors": 6, "frequency_cm-1": 42, "speed_km_per_s": 3.6, "lifetime_ps": 25, "percent_of_heat": 0.9}, {"branch": 1, "at": "q = (1/21, 0, 1/3)", "equivalent_wavevectors": 6, "frequency_cm-1": 25, "speed_km_per_s": 3.3, "lifetime_ps": 22, "percent_of_heat": 0.9}], "heat_capacity_weighted_anharmonic_linewidth_percent_of_frequency": 2.7, "that_linewidth_without_four_phonon_scattering_percent": 1.6, "cubic_forces_at_classical_thermal_displacements_percent_of_harmonic": 24, "four_phonon_percent_of_heat_carrying_phonons_scattering": 22, "tunnelling_percent_of_conductivity": 6}, "structure": {"cell": {"a": 3.578, "c": 19.336}, "sites": [["Na", "3a", 0, 0, 0], ["Cr", "3b", 0, 0, 0.5], ["S", "6c", 0, 0, 0.2336]], "relaxed_in": "r²SCAN", "starting_structure": "a measured one from the Crystallography Open Database"}, "ground_state": {"method": "r²SCAN", "program": "dft", "energy_above_hull_meV_per_atom": 0, "magnetic_order": "ferromagnetic", "kind_of_order_is_decided_in_this_method": false}, "notes_on_the_results": {"notes": ["The conductivity would be 41% higher without four-phonon scattering, and 3% lower in the relaxation-time approximation.", "Our own correction for the longest sound waves, which phono3py's mesh samples poorly, gives 4% of the conductivity.", "The grains' walls are taken to scatter every phonon. The conductivity in grains includes 0.24 W/(m K) of tunnelling, which was calculated again with the walls' scattering added to the modes' widths. The values by axis within one grain include tunnelling.", "Tunnelling isn't calculated again for the mean values without four-phonon scattering and with one isotope of each element, but is held at 0.24 W/(m K).", "By the fitted force constants, the lowest optical mode at Γ is 147 cm⁻¹, moving the atoms mostly perpendicular to c, with 82% of its kinetic energy on Na and 13% on Cr; and the lowest mode of the waves that double the cell, at q = (0, 0, 3/2), is 63 cm⁻¹, moving the atoms mostly perpendicular to c, with 51% of its kinetic energy on S and 49% on Cr. A mode can be low because its atoms are heavy, so these shares needn't show which atom is held most loosely.", "A separate calculation of its harmonic spectrum, by frozen waves, found no imaginary mode at its own wavevectors.", "The remaining notes are on the crystal's structure and ground state.", "The magnetic order is undecided, since the lowest states are too close to rank with confidence.", "The gap depends on the order: in r²SCAN and on the same k-points, another state, with opposed spins and no net moment, has a gap that is 0.19 eV wider.", "Without a U, the gap in r²SCAN of a compound with moments on an open d shell can be several times too narrow."]}, "run_times": {"this_property": ["Drawing of randomly displaced supercells: 1 s on 4 vCPUs (AMD EPYC).", "r²SCAN single point, 72 runs (spin-polarised): from 5 s (24 atoms, 15 k-points) to 22 s (32 atoms, 3×3×3 k-mesh) on 16 vCPUs (AMD EPYC), summing to 13 min.", "r²SCAN single point, 40 runs (spin-polarised): from 14 s (16 atoms, 3×3×3 k-mesh) to 31 s (20 atoms, 18 k-points) on 4 vCPUs, summing to 15 min.", "PBEsol+U single point, 2 runs (4 atoms, spin-polarised): 5 s (196 k-points) and 8 s (578 k-points) on 4 vCPUs.", "PBEsol+U relaxation (4 atoms, 196 k-points, spin-polarised, 5 steps): 7 s on 4 vCPUs (AMD EPYC).", "PBEsol+U single point with band energies, 4 runs (4 atoms, 578 k-points, spin-polarised): from 5 s (bands at 15 k-points) to 8 s (bands at 100 k-points) on 4 vCPUs, summing to 24 s.", "PBEsol+U DFPT permittivity and Born charges with their ground state (4 atoms, 242 k-points, further k-points of its own for the field's response, spin-polarised): 20 s on 4 vCPUs (AMD EPYC).", "phono3py and FourPhonon, phonon Boltzmann transport with three-phonon scattering and randomly sampled four-phonon processes, after a fit of force constants to given forces (4 atoms, 3,969 three-phonon q-points): 3.9 min on 16 vCPUs (AMD EPYC).", "Together these used 5.6 vCPU-hours."]}}